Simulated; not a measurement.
{"property": "migration barrier of a dopant or an impurity", "host": "TiO2", "host_structure": "rutile", "guest": "Ni", "defect": "interstitial Ni", "charge": 2, "unpaired_electrons": 2, "choice_of_charge": "A rough first look in r²SCAN tried the charges +2, +1 and 0, and set aside +1 and 0, for which it had no lowest form that held its carriers. This one was taken as the only one left. It needn't be the stable one at a given Fermi level.", "definition": "The highest point of the lowest path that was found on which the guest can travel without end in at least one direction, counted from the defect's lowest form (a form is a relaxed local minimum), at a fixed charge and spin. As for diffusion in equilibrium, the path needn't pass through that form, though a guest that starts there has to get out of it first. The guest may take a host atom's site while that atom stays beside it (within 3.3 Å for the lowest form, unless the path has a lower one, and about 4.5 Å on the way, or 0.3 Å more in the larger cell). It leaves out the energy to form the defect, and any trapping at others.", "method": "Plane-wave PAW DFT in our DFT code, on the host's r²SCAN lattice, with the supercell fixed and all atoms free. Forms were relaxed from many starts and joined by climbing-image elastic bands, in r²SCAN at 420 eV, in 72 sites with one mean-value k-point. The search then went on from its low forms and hops in 270 sites with one mean-value k-point. In all it took 63 relaxations and 53 bands in r²SCAN. r²SCAN's barrier is from single points on the deciding structures, at 520 eV with 2×2×2 k-points. HSE06's adds to each of those the change from r²SCAN to HSE06 in the 72-site cell, where both relaxed the forms and the bands. HSE06 had no search of its own. The number of unpaired electrons was held, and a path on which it changes could be lower. A charged cell has a uniform background, and no correction, which would nearly cancel in a barrier. There is no zero-point, thermal, spin–orbit or added dispersion term.", "known_errors": "Against measured barriers of interstitials, r²SCAN missed 13 in covalent semiconductors, mostly silicon, by 0.11 eV on average (at worst 0.75 too low); 5 of H, Li and He in TiO₂, SnO₂ and In₂O₃ by 0.42 eV on average (at worst 1.15 too low); and 10 loosely measured ones, most in nitrides, by 0.43 eV on average (at worst 1.15 too low). HSE06 did about as well. None was of a halogen or in HfO₂, ZrO₂ or Al₂O₃, and a measured barrier can include trapping or be along a harder direction. The search can miss a lower form or path. A second one, with other random starts and twice the effort, moved 3 of 97 barriers by over 0.1 eV. VASP, on the same structures, came within 0.02 eV of 18 r²SCAN barriers of closed-shell defects in hosts with a gap, on average, and 0.11 at worst.", "doubts": ["Some of these results are doubtful; see the notes after them."], "migration_barrier_eV": {"r2SCAN": 0.95, "HSE06": 0.91}, "r2SCAN_barrier_is_for_travel": "along [0 0 1]", "directions": {"about": "These are r²SCAN's as relaxed, and those by extent count from form A. Directions and planes are in the conventional cell, and stand for their equivalents, which together may span more dimensions than one path does. All but the lowest had a lighter search, and so are upper bounds.", "r2SCAN_barriers_by_extent_of_travel_eV": {"along [0 0 1]": 0.95, "in all three dimensions": 1.76}}, "path": {"about": "Structures and energies here are r²SCAN's as relaxed, before the final single points, and energies count from form A. A letter stands for all of a form's copies by symmetry, and a hop may be taken either way. Up to five of the lowest forms are listed, with those on the path. Other atoms than those named may lie well off their sites.", "forms": {"A": {"r2SCAN_energy_eV": 0.0, "is": "Ni between the sites. Nearest to the guest are 6 O at 1.89 to 2.07 Å."}, "B": {"r2SCAN_energy_eV": 0.76, "is": "Ni on a site of Ti, with a displaced Ti atom 2.5 Å from it. Nearest to the guest are 3 O at 1.91 to 1.94 Å and 3 O at 2.14 to 2.17 Å."}, "C": {"r2SCAN_energy_eV": 0.89, "is": "Ni on a site of Ti, with a displaced Ti atom 2.7 Å from it. Nearest to the guest are 6 O at 1.96 to 2.14 Å."}, "D": {"r2SCAN_energy_eV": 0.91, "is": "Ni between the sites. Nearest to the guest are 4 O at 1.87 to 2.00 Å and 2 O at 2.23 Å."}, "E": {"r2SCAN_energy_eV": 1.13, "is": "Ni between the sites, with a displaced Ti atom 3.1 Å from it. Nearest to the guest are 4 O at 1.86 to 2.05 Å."}}, "hops": [{"hop": 1, "between": ["A", "A"], "largest_moves": "Ni by 1.5 Å", "r2SCAN_energies_along_it_eV": [0.0, 0.31, 0.95, 0.26, 0.01], "is_the_highest": true, "its_moments_or_occupations_change_on_the_way": true}], "a_sequence_of_hops_that_repeats": [1], "at_the_highest_saddle": "Nearest to the guest are 4 O at 1.89 Å."}, "r2SCAN_as_relaxed_by_sites_in_the_supercell_eV": {"72": 1.03, "270": 0.95, "72, for the larger cell's form and saddle": 1.04}, "structures": {"about": "The cells are the host's r²SCAN ones. The atoms are those within 4.5 Å of the guest, in Å from it, as r²SCAN relaxed them. The saddle needn't lie beside the lowest form.", "space_group": "P4_2/mnm (136)", "conventional_cell_ang": [[4.597, 0.0, 0.0], [0.0, 4.597, 0.0], [0.0, 0.0, 2.953]], "supercell_ang": [[13.791, 0.0, 0.0], [0.0, 13.791, 0.0], [0.0, 0.0, 14.767]], "lowest_form": ["Ni 0.00 0.00 0.00", "O 1.04 1.57 0.00", "O -1.04 -1.57 0.00", "O 1.32 -0.80 -1.38", "O -1.32 0.80 -1.38", "O -1.32 0.80 1.38", "O 1.32 -0.80 1.38", "Ti -2.61 -0.06 0.00", "Ti 2.61 0.06 0.00", "Ti -0.04 -2.46 1.49", "Ti 0.04 2.46 -1.49", "Ti 0.04 2.46 1.49", "Ti -0.04 -2.46 -1.49", "O -0.92 3.20 0.00", "O 0.92 -3.20 0.00", "O 0.90 1.42 -2.94", "O -0.90 -1.42 -2.94", "O -0.90 -1.42 2.94", "O 0.90 1.42 2.94", "Ti -2.19 0.02 -2.93", "Ti 2.19 -0.02 -2.93", "Ti 2.19 -0.02 2.93", "Ti -2.19 0.02 2.93", "O -3.25 -0.89 -1.53", "O 3.25 0.89 -1.53", "O -3.25 -0.89 1.53", "O 3.25 0.89 1.53", "O -3.74 1.40 0.00", "O 3.74 -1.41 0.00", "O 1.39 3.76 -1.49", "O -1.39 -3.76 -1.49", "O -1.39 -3.76 1.49", "O 1.39 3.76 1.49", "O -0.91 3.20 -2.96", "O 0.91 -3.20 -2.96", "O 0.91 -3.20 2.96", "O -0.91 3.20 2.96"], "highest_saddle": ["Ni 0.00 0.00 0.00", "O 0.95 1.46 0.71", "O -0.95 -1.47 0.71", "O 1.46 -0.95 -0.71", "O -1.46 0.95 -0.71", "Ti 2.58 0.01 0.76", "Ti -2.58 -0.01 0.76", "Ti -0.01 2.58 -0.77", "Ti 0.02 -2.58 -0.77", "O 1.41 -0.88 2.16", "O -1.41 0.88 2.16", "O 0.88 1.41 -2.17", "O -0.88 -1.40 -2.17", "Ti -2.32 0.02 -2.23", "Ti 2.33 -0.02 -2.23", "Ti -0.03 -2.33 2.23", "Ti 0.03 2.33 2.23", "O 3.23 0.90 -0.76", "O 0.90 -3.23 0.76", "O -0.90 3.23 0.76", "O -3.23 -0.90 -0.76", "O -0.89 -1.39 3.68", "O 0.89 1.39 3.68", "O 1.39 -0.89 -3.69", "O -1.39 0.89 -3.69", "O 3.23 0.90 2.26", "O -3.23 -0.90 2.26", "O -0.90 3.23 -2.26", "O 0.90 -3.23 -2.26", "O -1.40 -3.76 -0.75", "O 1.40 3.76 -0.75", "O 3.76 -1.40 0.74", "O -3.76 1.40 0.74", "Ti -2.22 0.05 3.67", "Ti 2.22 -0.05 3.67", "Ti 0.06 2.23 -3.67", "Ti -0.05 -2.23 -3.68"]}, "notes_on_the_results": {"doubts": ["By the program's test, r²SCAN's top is a crossing of two electronic states, and not a smooth saddle."]}, "warnings_in_any_run_including_those_set_aside": {"cutoff_below_recommended": "The cutoff of 420 eV is below the recommended 500 eV.", "changed_orbitals": "An atom's p, d or f electrons moved to other orbitals or atoms between two SCF runs.", "changed_spin": "The magnetic moment of an atom or the cell changed by 0.3 Bohr magnetons between two SCF runs.", "lost_moment": "An atom or the cell lost its initial magnetic moment.", "neb_electronic_states": "The barrier may be based on energies from two different electronic states.", "band_order_not_read": "Two electronic states cross at the path's highest point.", "neb_end_point": "The last end point has a residual force of 0.0709 eV/Å, so the barrier from this end point is underestimated.", "barrier_in_doubt": "The barrier may be inaccurate."}, "run_times": ["a first look at one charge, with several r²SCAN relaxations side by side, in our DFT code (73 atoms): 238 s on 16 vCPUs (AMD EPYC).", "a stretch of the search, which is many r²SCAN relaxations and elastic bands, in our DFT code, 2 runs (73 atoms): 3,878 to 6,357 s each on 16 vCPUs (AMD EPYC).", "r²SCAN single point, in our DFT code, 4 runs (73 atoms): 10 to 24 s each on 16 vCPUs (AMD EPYC).", "a stretch of the search, which is many r²SCAN relaxations and elastic bands, in our DFT code, 3 runs (271 atoms): 2,319 to 15,508 s each on 32 vCPUs (AMD EPYC).", "r²SCAN single point, at the higher cutoff and on the finer mesh, in our DFT code, 2 runs (271 atoms): 772 to 919 s each on 16 vCPUs (AMD EPYC).", "relaxations in r²SCAN and then in HSE06, in our DFT code (73 atoms): 147 s on 16 vCPUs (AMD EPYC).", "elastic bands in r²SCAN and then in HSE06, with their ends' relaxations, in our DFT code (73 atoms): 855 s on 16 vCPUs (AMD EPYC).", "HSE06 single point, in our DFT code (73 atoms): 114 s on 16 vCPUs (AMD EPYC)."]}